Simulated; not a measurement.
{"formula": "V4Cr3Ni", "space_group": "Pmmm", "property": "magnetic ordering temperature, exchange couplings and magnons", "method": {"name": "r²SCAN linear response, with a classical Monte Carlo", "program": "The DFT code and UppASD 6.0.2"}, "notes": ["The spins are turned slightly, with all the electrons free to relax, and the energy is mapped on E = −Σ J e·e over pairs of unit vectors, so a positive J favours parallel spins.", "The Curie–Weiss temperature is much rougher than an ordering temperature, and can have the wrong sign where couplings compete.", "A coupling's neighbours are the number of such pairs that an atom of its first site has, on average.", "An element's sites are numbered as they come in the structure.", "The remaining notes are on the crystal's structure and ground state.", "r²SCAN puts the magnetic metals Cr, Fe and Co too low in energy beside many of their compounds, so one that has been made can seem unstable, most of all where that element is among its competing phases.", "r²SCAN can give a metal moments that are too large, or that the real one lacks, and can choose the wrong order."], "caution": "Some of these results are doubtful; see the notes after them.", "structure": {"cell": {"a": 2.966, "b": 4.121, "c": 8.246}, "sites": [["V", "1a", 0, 0, 0], ["V", "1c", 0, 0, 0.5], ["V", "2r", 0, 0.5, 0.2511], ["Cr", "1f", 0.5, 0.5, 0], ["Cr", "2s", 0.5, 0, 0.2545], ["Ni", "1h", 0.5, 0.5, 0.5]], "relaxed_in": "r²SCAN", "starting_structure": "a calculated one from the Alexandria database"}, "values": {"curie_temperature_K": 1370, "mean_field_temperature_K": 1960, "curie_weiss_temperature_K": -3070, "model_keeps_the_order": true, "magnon_bandwidth_meV": 741, "mean_spins_with_what_they_induce_μB": {"V1": 1.22, "V2": 1.84, "V3": 1.37, "Cr1": 1.74, "Cr2": 1.83}, "chief_couplings": [{"pair": "V2–Cr2", "distance_Å": 2.51, "neighbours": 4, "spins": "opposed", "J_meV": -97.4}, {"pair": "V1–Cr1", "distance_Å": 2.54, "neighbours": 4, "spins": "opposed", "J_meV": -88.1}, {"pair": "V3–Cr2", "distance_Å": 2.54, "neighbours": 4, "spins": "opposed", "J_meV": -88.9}, {"pair": "V3–Cr1", "distance_Å": 2.55, "neighbours": 2, "spins": "opposed", "J_meV": -85.7}, {"pair": "V1–Cr2", "distance_Å": 2.57, "neighbours": 4, "spins": "opposed", "J_meV": -84.6}, {"pair": "V2–V3", "distance_Å": 2.91, "neighbours": 4, "spins": "parallel", "J_meV": -5.9}, {"pair": "V1–V3", "distance_Å": 2.92, "neighbours": 4, "spins": "parallel", "J_meV": -32.3}, {"pair": "V1–V1", "distance_Å": 2.97, "neighbours": 2, "spins": "parallel", "J_meV": -38.6}]}, "ground_state": {"method": "r²SCAN", "program": "dft", "energy_above_hull_meV_per_atom": 44, "magnetic_order": "ferrimagnetic"}, "notes_on_the_results": {"notes": ["In this calculation it is a metal. The moment on Ni (0.52 μB) counts as induced, and not as a spin. Induced moments are by Hirshfeld's partitioning.", "All of one atom's couplings add up to: V1 +431, V2 +397, V3 +385, Cr1 +602, Cr2 +640 meV. In such a sum each counts as positive where it favours this order. The model fades them out between 12 and 24 Å, and each sum is of the faded ones, though the chief couplings are given whole. In the model, parallel spins lie 666 meV per spin above this order, with the structure held.", "In the model this order is stable against every small turn, so no spiral, canting or other order lies lower.", "Couplings that oppose this order cancel 31% of those that favour it. The Monte Carlo's figure is sensitive to errors in that share. In a ferrimagnet the Curie–Weiss temperature describes only the susceptibility far above the transition, and says little about the transition itself.", "The magnons are from linear spin-wave theory without anisotropy, and the long waves' energy doesn't go as the square of their wavevector, so no stiffness is given for them. The higher magnons would be broadened by the electrons' spin flips.", "The response is on a k-mesh of 1,000 points, with a smearing of 0.1 eV.", "A metal's distant couplings converge slowly. In our test on 142 metals of up to 16 atoms, by the force theorem, a k-mesh 1.5 times as fine, with the couplings faded out by 36 Å, changed the mean-field temperature by a median 1%. It changed those stiffnesses and magnon speeds that we would give as values by a median 3%, and one in ten by over 14%, and it reversed the order's stability against small turns in 9 of the metals."]}, "run_times": {"this_property": ["r²SCAN single point (8 atoms, 140 k-points, spin-polarised, light settings): 11 s on 4 vCPUs (AMD EPYC).", "r²SCAN single point with exchange couplings (8 atoms, 1,000 k-points, spin-polarised): 14 min on 16 vCPUs (Intel Xeon).", "UppASD, classical Heisenberg Monte Carlo temperature scan with the model's ground state and spin waves (7 spins and 14,119 couplings per cell, supercells of some thousands of spins): 13 min on 4 vCPUs (AMD EPYC).", "Together these used 4.5 vCPU-hours."]}}